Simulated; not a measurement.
{"formula": "Ag2MgSiS4", "space_group": "I-4", "property": "point defect", "of": {"defect": "N on S's site"}, "method": {"name": "HSE06 supercell at one k-point, with the atoms held where r²SCAN left them after a search in PBEsol, and corrected for its size", "program": "VASP 6.6.1, with our DFT code for the band gap and the permittivities, and pydefect 0.10.1 for the correction", "known_error": "Only two deep acceptors' levels were checked, which were 0.06 and 0.13 eV deeper than measured; it binds localised holes less deeply than our study in r²SCAN, by up to 2 eV in the widest gaps."}, "notes": ["Charges from +3 to −1 were calculated, in a supercell of 48 atoms whose images lie 10.5 Å apart. There, at one mean-value k-point, away from Γ, VASP relaxed 16 defect structures with PBEsol, and then, with r²SCAN, the best at each charge that the defect held. A relaxation stops, often at its first step in the second functional, once it is predicted to gain under 4 meV more in the first or 8 meV in the second, and that gain is counted. One that runs out of steps may have up to 50 meV left. The size correction (after Kumagai and Oba) uses a static permittivity of 7.3 to 7.9 by axis.", "Only the nearest neighbours are listed, so longer bonds may be left out.", "The remaining notes are on the crystal's structure and ground state.", "r²SCAN puts Cu's and Ag's filled d levels too high, so such a compound's gap is typically 0.6 to 1.1 eV too narrow, and can close."], "caution": "Some of these results are doubtful; see the notes after them.", "values": {"host_band_gap_eV": 2.93, "stable_charges": [0, -1], "further_charges_may_be_stable": true, "transition_levels": [{"charges": "0/-1", "above_valence_band_eV": 0.6, "below_conduction_band_eV": 2.33}]}, "structure": {"cell": {"a": 5.714, "c": 10.617}, "sites": [["Ag", "2a", 0, 0, 0], ["Ag", "2c", 0, 0.5, 0.25], ["Mg", "2b", 0, 0, 0.5], ["Si", "2d", 0, 0.5, 0.75], ["S", "8g", 0.2088, 0.276, 0.6348]], "relaxed_in": "r²SCAN", "starting_structure": "a calculated one from the Alexandria database"}, "ground_state": {"method": "r²SCAN", "program": "our DFT code", "energy_above_hull_meV_per_atom": 6, "magnetic_order": "none"}, "notes_on_the_results": {"notes": ["VASP then ran HSE06 on two of the defect's structures and on the perfect cell, with the atoms held. Those are the states that were stable in r²SCAN or might become so, and the hybrid hasn't tested any other charge. The valence-band top is the perfect cell's highest level, moved by r²SCAN's step from its k-point to the true top, and the gap of 2.9 eV is HSE06's by our DFT code.", "As the Fermi level rises through the gap, the defect's charge goes from 0 to −1. (0/−1) lies 0.60 eV above the valence-band top and 2.33 eV below the conduction-band bottom. No positive state was found to be stable in the gap (but no starting structure put a second hole into the first one's distortion).", "Counting from the valence-band top, the study from r²SCAN's energies, in the same gap, has (0/−1) at 0.81 eV. That study's energy at a charge of 0 isn't plain r²SCAN's, whose self-interaction tends to spread a carrier. The trapped hole's energy is taken from its orbital, as calculated in the same structure without that carrier.", "At a charge of −1, it has 1 Si at 1.67 Å, 1 Mg at 1.99 Å and 2 Ag at 2.23 to 2.28 Å, where S had 1 Si at 2.14 Å, 1 Mg at 2.44 Å and 2 Ag at 2.54 to 2.60 Å, and lies 0.3 Å off the site. At a charge of 0, with one unpaired electron and 44% of the atoms' spin on one N, it has 1 Si at 1.72 Å, 1 Mg at 2.07 Å and 2 Ag at 2.22 Å, where S had 1 Si at 2.14 Å, 1 Mg at 2.44 Å and 2 Ag at 2.54 to 2.60 Å, and lies 0.3 Å off the site.", "With self-interaction taken out, the study in r²SCAN traps a hole 0.81 eV from the valence-band top, at a charge of 0. Methods can differ by half an eV or more on such a carrier, even on one structure.", "HSE06 often makes so wide a gap too narrow, by a few tenths of an eV or, in the widest, by over 2 eV, so levels may lie further from one edge or both than is given, and one just inside the true gap may be missed."]}, "run_times": {"this_property": ["Our DFT code, r²SCAN single point (8 atoms, 4×4×4 k-mesh): 7 s on 4 vCPUs (Intel Xeon).", "Our DFT code, HSE06 single point with band energies (8 atoms, 4×4×4 k-mesh, bands at 1 k-point): 26 s on 16 vCPUs (Intel Xeon).", "Our DFT code, r²SCAN single point with band energies (8 atoms, 5×5×5 k-mesh, bands at 4 k-points): 6 s on 4 vCPUs (Intel Xeon).", "Our DFT code, r²SCAN DFPT Γ-point phonons, permittivity and Born charges with their ground state (8 atoms, 5×5×5 k-mesh, further k-points of its own for the field's response): 38 s on 16 vCPUs (Intel Xeon).", "pydefect, finite-size charge corrections, 24 runs: 2 to 4 s each on 4 vCPUs, summing to 65 s.", "Its runs, timed or not, include those on the perfect crystal, and the semilocal search for the defect's structures."]}}